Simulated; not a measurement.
{"formula": "Y2CuGe4O12", "space_group": "P-1", "property": "infrared spectrum", "method": {"name": "r²SCAN, from the harmonic vibrations at Γ and the Born charges, with those charges from Berry phases, and with the electronic permittivity in HSE06", "program": "dft", "known_error": "In our tests of r²SCAN on 200 measured infrared and Raman lines of 41 crystals, half of the frequencies were within 1.6% and nine in ten within 7%, soft ones worst, but no intensity was compared with a measurement; none of those tests was on a magnet."}, "notes": ["In our tests HSE06's electronic permittivity was 5% below the measured one in MnO, and 7 to 25% below PBEsol+U's in four oxides.", "By symmetry, the optical modes are 27Ag, seen in Raman spectra alone; and 27Au, seen in infrared spectra alone.", "Only a few kinds of bond are examined in naming a mode's motion, so it may also stretch others.", "The lines are at their harmonic, transverse frequencies. Stability away from Γ wasn't calculated. Intensities are areas, averaged over directions and for a mole of the formula as it's written. A relative one has the largest as 100, and is null where symmetry forbids the line. Only the main shares of the kinetic energy are given.", "The remaining notes are on the crystal's structure and ground state.", "r²SCAN can choose the wrong magnetic order, or give one to a crystal that really has none."], "caution": "Some of these results are doubtful; see the notes after them.", "structure": {"cell": {"a": 4.921, "b": 7.207, "c": 7.931, "alpha": 66.37, "beta": 87.04, "gamma": 77.26}, "sites": [["Y", "2i", 0.0462, 0.7693, 0.4522], ["Cu", "1a", 0, 0, 0], ["Ge", "2i", 0.4201, 0.3829, 0.7954], ["Ge", "2i", 0.4597, 0.1673, 0.2221], ["O", "2i", 0.2168, 0.4232, 0.6074], ["O", "2i", 0.2272, 0.0656, 0.388], ["O", "2i", 0.2532, 0.7743, 0.1916], ["O", "2i", 0.2483, 0.0067, 0.7982], ["O", "2i", 0.2654, 0.3049, 0.0102], ["O", "2i", 0.4163, 0.6551, 0.7142]], "relaxed_in": "r²SCAN", "starting_structure": "a calculated one from the Open Quantum Materials Database"}, "values": {"infrared_active_lines": 27, "strongest_line_cm-1": 757, "its_intensity_km_per_mol": 1993, "total_intensity_km_per_mol": 12464, "highest_polar_longitudinal_frequency_cm-1": 908, "lines": [{"frequency_cm-1": 82, "symmetry": "Ag", "relative_intensity": null, "raman_active": true, "kinetic_energy": "Ge 46%, O 33%, Y 21%", "motion": "turns Ge₄O₁₂ groups"}, {"frequency_cm-1": 87, "symmetry": "Au", "relative_intensity": 0, "raman_active": false, "kinetic_energy": "Cu 57%, O 34%"}, {"frequency_cm-1": 107, "symmetry": "Ag", "relative_intensity": null, "raman_active": true, "kinetic_energy": "O 78%, Ge 18%", "motion": "bends Ge₄O₁₂ groups"}, {"frequency_cm-1": 124, "symmetry": "Ag", "relative_intensity": null, "raman_active": true, "kinetic_energy": "O 55%, Ge 32%", "motion": "bends Ge₄O₁₂ groups"}, {"frequency_cm-1": 129, "symmetry": "Ag", "relative_intensity": null, "raman_active": true, "kinetic_energy": "Ge 41%, O 39%, Y 20%", "motion": "bends Ge₄O₁₂ groups"}, {"frequency_cm-1": 137, "symmetry": "Au", "relative_intensity": 2, "raman_active": false, "kinetic_energy": "O 50%, Ge 25%, Cu 19%", "motion": "bends Ge₄O₁₂ groups"}, {"frequency_cm-1": 145, "symmetry": "Ag", "relative_intensity": null, "raman_active": true, "kinetic_energy": "Y 43%, Ge 39%, O 18%"}, {"frequency_cm-1": 147, "symmetry": "Au", "relative_intensity": 1, "raman_active": false, "kinetic_energy": "Y 43%, O 32%"}, {"frequency_cm-1": 166, "symmetry": "Ag", "relative_intensity": null, "raman_active": true, "kinetic_energy": "Y 50%, Ge 37%"}, {"frequency_cm-1": 170, "symmetry": "Au", "relative_intensity": 2, "raman_active": false, "kinetic_energy": "Y 48%, Cu 24%, O 19%"}, {"frequency_cm-1": 180, "symmetry": "Ag", "relative_intensity": null, "raman_active": true, "kinetic_energy": "O 42%, Ge 34%, Y 23%", "motion": "turns Ge₄O₁₂ groups"}, {"frequency_cm-1": 192, "symmetry": "Au", "relative_intensity": 21, "raman_active": false, "kinetic_energy": "O 41%, Y 28%, Cu 21%"}, {"frequency_cm-1": 209, "symmetry": "Ag", "relative_intensity": null, "raman_active": true, "kinetic_energy": "O 47%, Y 29%, Ge 23%"}, {"frequency_cm-1": 210, "symmetry": "Au", "relative_intensity": 2, "raman_active": false, "kinetic_energy": "O 52%, Ge 31%", "motion": "bends Ge₄O₁₂ groups"}, {"frequency_cm-1": 217, "symmetry": "Au", "relative_intensity": 8, "raman_active": false, "kinetic_energy": "O 56%, Ge 22%", "motion": "bends Ge₄O₁₂ groups"}, {"frequency_cm-1": 226, "symmetry": "Au", "relative_intensity": 17, "raman_active": false, "kinetic_energy": "O 52%, Cu 29%, Ge 16%", "motion": "bends Ge₄O₁₂ groups"}, {"frequency_cm-1": 231, "symmetry": "Au", "relative_intensity": 10, "raman_active": false, "kinetic_energy": "O 67%, Ge 26%", "motion": "bends Ge₄O₁₂ groups"}, {"frequency_cm-1": 232, "symmetry": "Ag", "relative_intensity": null, "raman_active": true, "kinetic_energy": "O 76%, Ge 16%", "motion": "bends Ge₄O₁₂ groups"}, {"frequency_cm-1": 245, "symmetry": "Ag", "relative_intensity": null, "raman_active": true, "kinetic_energy": "O 64%, Y 22%", "motion": "bends Ge₄O₁₂ groups"}, {"frequency_cm-1": 255, "symmetry": "Au", "relative_intensity": 10, "raman_active": false, "kinetic_energy": "O 62%, Ge 28%", "motion": "bends Ge₄O₁₂ groups"}, {"frequency_cm-1": 266, "symmetry": "Au", "relative_intensity": 15, "raman_active": false, "kinetic_energy": "O 44%, Ge 36%, Y 19%", "motion": "bends Ge₄O₁₂ groups"}, {"frequency_cm-1": 270, "symmetry": "Ag", "relative_intensity": null, "raman_active": true, "kinetic_energy": "Ge 53%, O 38%", "motion": "bends Ge₄O₁₂ groups"}, {"frequency_cm-1": 275, "symmetry": "Au", "relative_intensity": 10, "raman_active": false, "kinetic_energy": "O 36%, Ge 31%, Cu 18%", "motion": "bends Ge₄O₁₂ groups"}, {"frequency_cm-1": 279, "symmetry": "Ag", "relative_intensity": null, "raman_active": true, "kinetic_energy": "O 46%, Ge 34%, Y 20%", "motion": "bends Ge₄O₁₂ groups"}, {"frequency_cm-1": 284, "symmetry": "Au", "relative_intensity": 9, "raman_active": false, "kinetic_energy": "O 52%, Ge 24%, Cu 17%", "motion": "bends Ge₄O₁₂ groups"}, {"frequency_cm-1": 296, "symmetry": "Ag", "relative_intensity": null, "raman_active": true, "kinetic_energy": "O 67%, Ge 31%", "motion": "bends Ge₄O₁₂ groups"}, {"frequency_cm-1": 314, "symmetry": "Ag", "relative_intensity": null, "raman_active": true, "kinetic_energy": "O 67%, Y 19%", "motion": "bends Ge₄O₁₂ groups"}, {"frequency_cm-1": 316, "symmetry": "Au", "relative_intensity": 5, "raman_active": false, "kinetic_energy": "O 59%, Ge 24%", "motion": "bends Ge₄O₁₂ groups"}, {"frequency_cm-1": 330, "symmetry": "Au", "relative_intensity": 7, "raman_active": false, "kinetic_energy": "Ge 41%, O 36%, Cu 15%", "motion": "bends Ge₄O₁₂ groups"}, {"frequency_cm-1": 358, "symmetry": "Ag", "relative_intensity": null, "raman_active": true, "kinetic_energy": "O 68%, Ge 28%", "motion": "bends Ge₄O₁₂ groups"}, {"frequency_cm-1": 387, "symmetry": "Au", "relative_intensity": 16, "raman_active": false, "kinetic_energy": "O 84%", "motion": "bends Ge₄O₁₂ groups"}, {"frequency_cm-1": 396, "symmetry": "Ag", "relative_intensity": null, "raman_active": true, "kinetic_energy": "O 91%", "motion": "bends Ge₄O₁₂ groups"}, {"frequency_cm-1": 405, "symmetry": "Ag", "relative_intensity": null, "raman_active": true, "kinetic_energy": "O 78%, Ge 18%", "motion": "bends Ge₄O₁₂ groups"}, {"frequency_cm-1": 418, "symmetry": "Au", "relative_intensity": 65, "raman_active": false, "kinetic_energy": "O 79%", "motion": "bends Ge₄O₁₂ groups"}, {"frequency_cm-1": 424, "symmetry": "Ag", "relative_intensity": null, "raman_active": true, "kinetic_energy": "O 94%", "motion": "bends Ge₄O₁₂ groups"}, {"frequency_cm-1": 449, "symmetry": "Au", "relative_intensity": 77, "raman_active": false, "kinetic_energy": "O 77%"}, {"frequency_cm-1": 481, "symmetry": "Ag", "relative_intensity": null, "raman_active": true, "kinetic_energy": "O 90%", "motion": "bends Ge₄O₁₂ groups"}, {"frequency_cm-1": 486, "symmetry": "Au", "relative_intensity": 12, "raman_active": false, "kinetic_energy": "O 88%", "motion": "bends Ge₄O₁₂ groups"}, {"frequency_cm-1": 543, "symmetry": "Ag", "relative_intensity": null, "raman_active": true, "kinetic_energy": "O 91%", "motion": "bends Ge₄O₁₂ groups"}, {"frequency_cm-1": 545, "symmetry": "Au", "relative_intensity": 21, "raman_active": false, "kinetic_energy": "O 78%, Ge 21%", "motion": "stretches Ge–O"}, {"frequency_cm-1": 555, "symmetry": "Au", "relative_intensity": 5, "raman_active": false, "kinetic_energy": "O 87%", "motion": "bends Ge₄O₁₂ groups"}, {"frequency_cm-1": 563, "symmetry": "Ag", "relative_intensity": null, "raman_active": true, "kinetic_energy": "O 68%, Ge 32%", "motion": "stretches Ge–O"}, {"frequency_cm-1": 733, "symmetry": "Au", "relative_intensity": 80, "raman_active": false, "kinetic_energy": "O 85%", "motion": "stretches Ge–O"}, {"frequency_cm-1": 744, "symmetry": "Ag", "relative_intensity": null, "raman_active": true, "kinetic_energy": "O 89%", "motion": "stretches Ge–O"}, {"frequency_cm-1": 757, "symmetry": "Au", "relative_intensity": 100, "raman_active": false, "kinetic_energy": "O 85%", "motion": "stretches Ge–O"}, {"frequency_cm-1": 768, "symmetry": "Au", "relative_intensity": 91, "raman_active": false, "kinetic_energy": "O 86%", "motion": "stretches Ge–O"}, {"frequency_cm-1": 773, "symmetry": "Ag", "relative_intensity": null, "raman_active": true, "kinetic_energy": "O 85%, Ge 15%", "motion": "stretches Ge–O antisymmetrically"}, {"frequency_cm-1": 793, "symmetry": "Ag", "relative_intensity": null, "raman_active": true, "kinetic_energy": "O 90%", "motion": "stretches Ge–O antisymmetrically"}, {"frequency_cm-1": 803, "symmetry": "Au", "relative_intensity": 2, "raman_active": false, "kinetic_energy": "O 88%", "motion": "stretches Ge–O"}, {"frequency_cm-1": 830, "symmetry": "Ag", "relative_intensity": null, "raman_active": true, "kinetic_energy": "O 87%", "motion": "stretches Ge–O antisymmetrically"}, {"frequency_cm-1": 845, "symmetry": "Ag", "relative_intensity": null, "raman_active": true, "kinetic_energy": "O 90%", "motion": "stretches Ge–O"}, {"frequency_cm-1": 858, "symmetry": "Au", "relative_intensity": 21, "raman_active": false, "kinetic_energy": "O 94%", "motion": "stretches Ge–O"}, {"frequency_cm-1": 880, "symmetry": "Au", "relative_intensity": 16, "raman_active": false, "kinetic_energy": "O 95%", "motion": "stretches Ge–O"}, {"frequency_cm-1": 886, "symmetry": "Ag", "relative_intensity": null, "raman_active": true, "kinetic_energy": "O 97%", "motion": "stretches Ge–O"}]}, "ground_state": {"method": "r²SCAN", "program": "dft", "energy_above_hull_meV_per_atom": 25, "magnetic_order": "ferromagnetic", "kind_of_order_is_decided_in_this_method": false}, "notes_on_the_results": {"notes": ["The second strongest line, at 768 cm⁻¹, is 91% as strong as the strongest, so a small error could make them change places.", "The Born charges, as means over directions and each element's atoms, are 3.84 for Y, 1.93 for Cu, 3.44 for Ge and −1.95 for O. A line's dipole needn't follow from the mean Born charges, since their principal values run from 1.17 to 2.40 for Cu and from −3.13 to −1.09 for O.", "The remaining notes are on the crystal's structure and ground state.", "The magnetic order is undecided, since the lowest states are too close to rank with confidence.", "The gap depends on the order: in r²SCAN and on the same k-points, another state, with opposed spins and no net moment, has a gap that is 0.08 eV wider.", "Without a U, the gap in r²SCAN of a compound with moments on an open d shell can be several times too narrow."]}, "run_times": {"this_property": ["r²SCAN finite-difference Γ-point phonons with their ground state (19 atoms, 72 k-points, spin-polarised): 9.2 min on 16 vCPUs (AMD EPYC).", "r²SCAN single point with Berry-phase polarisation, 58 runs (19 atoms, 96 k-points, spin-polarised): 16 to 83 s each on 16 vCPUs (AMD EPYC), summing to 24 min.", "HSE06 single point (19 atoms, 24 k-points, spin-polarised): 33 s on 16 vCPUs (AMD EPYC).", "HSE06 DFPT permittivity and Born charges with their ground state (19 atoms, 24 k-points, further k-points of its own for the field's response, spin-polarised): 6.2 min on 32 vCPUs (AMD EPYC).", "Together these used 12 vCPU-hours."]}}